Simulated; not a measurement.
{"formula": "Dy3NTe3", "space_group": "P2_1/c", "property": "electronic permittivity and Born charges", "method": {"name": "HSE06 perturbation theory, with the ions held, on the structure from r²SCAN+rVV10", "program": "our DFT code", "known_error": "In our tests of HSE06 on 19 crystals without moments, the electronic permittivity was typically 2% from the measured one, and at worst 35% too low, but no tested crystal had 4f in the core."}, "notes": ["The structure's stability wasn't tested in HSE06.", "The values leave out spin–orbit coupling.", "The remaining notes are on the crystal's structure and ground state.", "Dy is calculated as trivalent, with its 4f electrons held in the core, so their moment and levels are left out. Its PAW file is pslibrary's, regenerated with an added f projector that was set by agreement with VASP.", "The gap in r²SCAN+rVV10 is typically 20 to 30% too narrow, by our tests.", "With spin–orbit coupling a gap in r²SCAN+rVV10 is usually too narrow, so it needn't be nearer the real one than the gap without.", "The ground state's values with spin–orbit coupling are our DFT code's without it, plus the changes that VASP finds in r²SCAN, since our DFT code can't add it with our PAW files that hold 4f electrons in the core."], "caution": "Some of these results are doubtful; see the notes after them.", "structure": {"cell": {"a": 8.056, "b": 11.887, "c": 8.602, "beta": 109.09}, "sites": [["Dy", "4e", 0.1021, 0.0229, 0.3612], ["Dy", "4e", 0.2676, 0.7094, 0.1555], ["Dy", "4e", 0.3403, 0.0885, 0.7952], ["N", "4e", 0.1736, 0.5347, 0.1237], ["Te", "4e", 0.0079, 0.234, 0.6873], ["Te", "4e", 0.2745, 0.5196, 0.5841], ["Te", "4e", 0.4537, 0.1901, 0.5162]], "relaxed_in": "r²SCAN+rVV10", "starting_structure": "a calculated one from the Materials Project"}, "values": {"electronic_permittivity": null, "refractive_index": null, "principal_refractive_indices": null, "birefringence": null, "reflectance_below_the_gap": null, "electronic_polarisability_Å3_per_formula_unit": null, "electronic_permittivity_tensor": null, "born_charges_e": null}, "ground_state": {"method": "r²SCAN+rVV10", "program": "our DFT code", "energy_above_hull_meV_per_atom": 0, "magnetic_order_without_4f_moments": "none"}, "notes_on_the_results": {"notes": ["The numbers that follow are only as calculated, and are too unsure to count as results. The response to a field didn't converge with the k-points of our usual mesh, and a run on a finer one gave no result.", "Electronic permittivity ε∞, with the ions held: 7.44 along b, and from 8.04 to 8.19 in the plane of a and c, with a mean of 7.89. Well below the gap and above the vibrations, the mean gives a refractive index of 2.809, and the birefringence is 0.134.", "Born charges in e, as means over directions, with their range over an element's sites: Dy +3.87 to +4.15, N −4.23, Te −2.68 to −2.44.", "Where the gap without exact exchange is narrow or closed, as it is here, HSE06's electronic permittivity can be far off.", "The remaining notes are on the crystal's structure and ground state.", "Learned potentials relaxed some other structures of this formula and put them higher, and DFT didn't calculate them, so one may still be lower.", "The ground state's band edges weren't searched for again with spin–orbit coupling, so its gap with that may be too wide."]}, "run_times": {"this_property": ["Our DFT code, HSE06 single point (28 atoms, 12 k-points): 16 min on 16 vCPUs (Intel Xeon).", "Our DFT code, HSE06 DFPT permittivity and Born charges with their ground state (28 atoms, 12 k-points): 55 min on 32 vCPUs (Intel Xeon).", "Our DFT code, r²SCAN DFPT permittivity and Born charges with their ground state, 2 runs (28 atoms): 6.4 min (12 k-points) and 25 min (32 k-points, 144-point k-mesh for the field's response in a reduced basis) on 16 vCPUs.", "Our DFT code, HSE06 DFPT permittivity and Born charges with their ground state, out of memory (28 atoms, 48 k-points): 2.7 h on 32 vCPUs (Intel Xeon).", "Together these used 127 vCPU-hours."]}}